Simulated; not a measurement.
{"material": "P4₂/mnm CoGa₃(001) on C2/m CuAl(001)", "family": "joints between two conductors", "design": {"substrate": "CuAl", "film": "CoGa3", "fit": 1}, "method": "One abrupt interface between two stoichiometric slabs in vacuum, at 0 K, with the film strained to the substrate. Indices are on the axes of each space group's standard setting. Each crystal was relaxed beforehand in r²SCAN+rVV10 in VASP. The learned potential PET-MAD ranked its faces and endings, and with D3 chose the arrangement, and but for magnetic metals and some other magnets set the film's thinning and inner displacements and each slab's far face, which DFT holds as they are. r²SCAN+rVV10 in our DFT code (PAW, 480 eV, dipole correction) relaxed up to 6 Å on each side of the interface, and the same atoms of each slab alone, for up to three pairs of endings. The values are those of the pair with the highest work of separation less the cost of its two cuts, which is the potential's less what the bare slabs gain in DFT.", "check_against_measurements": {"summary": "The works were compared with published values for 30 pairs. The 6 pairs of solid elements, whose values rest on estimated surface energies, were 0.27 J/m² off (root mean square), but the 24 of a metal on a carbide, nitride or boride, mostly measured as liquid drops and then raised by 28% (the median by which the solid metals' calculated surface energies exceed their liquids' measured surface tensions), were 1.3 J/m² too high on average, and their differences hardly beat predicting none (1.15 against 1.26 J/m²). The work functions of 41 faces, nearly all of elements, were 0.31 eV off, and 0.11 eV too low on average. Works between other compounds, and the distance, are unchecked. About a fifth of the library was added after this comparison: most of its magnets, ordered alloys and semimetals, every crystal of over 24 atoms, and those with Pr, Nd or a noble gas.", "properties": {"work of separation": {"bar": "missed, with an error in a change of 1.18 J/m², against a bar of 0.45 and 1.44 for predicting no change", "least_change_taken_as_resolved": "1.45 J/m²"}, "contact potential": {"bar": "missed, with an error in a change of 0.41 eV, against a bar of 0.30 and 0.82 for predicting no change", "least_change_taken_as_resolved": "0.45 eV"}}}, "warnings": ["Nothing tests how far the two crystals would react in time, or whether this interface could be grown. Other faces, endings or oxygen contents can give very different values."], "caution": "Some of these results are doubtful; see the notes after them.", "substrate": {"formula": "CuAl", "space_group": "C2/m", "lattice_lengths_A": [11.932, 4.062, 6.834], "face": "(001)", "cells_in_the_ending": 1, "outer_planes_before_relaxing": "Cu₂, Al₂ at 1.4 Å, Al at 1.7 Å, Cu₂ at 3.0 Å", "on_the_relaxed_bare_face": "each element's outermost atom lies at a depth of 0.0 Å for Cu and 1.1 Å for Al", "bare_work_function_eV": 4.47}, "film": {"formula": "CoGa3", "space_group": "P4_2/mnm", "lattice_lengths_A": [6.161, 6.161, 6.355], "face": "(001)", "cells_in_the_ending": 1, "outer_planes_before_relaxing": "Co₂Ga₂, Ga₄ at 1.6 Å", "on_the_relaxed_bare_face": "each element's outermost atom lies at a depth of 0.0 Å for Ga and 0.5 Å for Co", "note": "The lattice lengths are the unstrained crystal's, and the bare levels the strained film's.", "bare_work_function_eV": 4.74}, "fit": "2 cells of CoGa₃(001) on 3 of CuAl(001), with [1-10] along [1-30], in 72.7 Å² and 154 atoms; the film is strained by −1.1% and −3.2% in the plane and +2.7% along its normal", "values": {"work_of_separation_J_per_m2": 2.67, "shortest_distance_across_A": 2.29, "contact_potential_eV": 0.27}, "standard_errors": {}, "definitions": {"work_of_separation_J_per_m2": "The energy to part the interface into two relaxed slabs, with the film still strained.", "shortest_distance_across_A": "The shortest distance between an atom of the substrate and one of the film.", "contact_potential_eV": "The film's work function less the substrate's, on the bare faces that join."}, "search": ["the learned potential PET-MAD, with D3's dispersion, relaxed 96 placings of 9 pairs of endings, and has a work of separation of 2.95 J/m² for this one", "CuAl ends, before relaxing and in one cell of its face, in Cu₂, Al₂ at 1.4 Å, Al at 1.7 Å, Cu₂ at 3.0 Å", "CoGa₃ ends, before relaxing and in one cell of its face, in Co₂Ga₂, Ga₄ at 1.6 Å"], "other_endings": ["in the same DFT with CoGa₃ ending in Ga₂, Co₂Ga₂ at 1.6 Å (the cut goes through a plane of Ga₄, and leaves it partly filled, with Ga₂), which ranks 0.10 J/m² behind: contact potential −0.32 eV and work of separation 2.44 J/m², with a bare work function of 4.15 eV for CoGa₃ and Ga–Cu nearest across (its joined cell's furthest atom, of Ga, moved 2.35 Å; less sure, for a rearranged joined cell and a rearranged bare slab)", "in the same DFT with CuAl ending in Cu₂, CuAl₂ at 1.3 Å, Cu₂ at 2.7 Å, which ranks 0.28 J/m² behind: contact potential −0.07 eV and work of separation 2.51 J/m², with a bare work function of 4.81 eV for CuAl and Ga–Cu nearest across (its joined cell's furthest atom, of Cu, moved 0.76 Å)"], "bonding": "shortest distance across 2.29 Å (Ga–Cu, the film's atom first); contacts within 1.17 times their covalent radii and 0.7 Å of both atoms' shortest: Ga–Cu 17.9 per nm² at 2.29–2.83 Å, Co–Cu 12.4 per nm² at 2.35–2.97 Å, Co–Al 8.3 per nm² at 2.47–2.74 Å, Ga–Al 6.9 per nm² at 2.57–2.81 Å", "structure": {"cell_A": [[6.093, 5.966, 0.0], [-6.093, 5.966, 0.0], [0.0, 0.0, 40.96]], "symbols": "Al Cu Al Cu Cu Al Al Al Cu Cu Al Cu Al Cu Cu Al Al Al Cu Cu Al Cu Al Cu Cu Al Al Al Cu Cu Al Cu Al Cu Cu Al Al Al Cu Cu Al Cu Al Cu Cu Al Al Al Cu Cu Al Cu Al Cu Cu Al Al Al Cu Cu Al Cu Al Cu Cu Al Al Al Cu Cu Al Cu Al Cu Cu Al Al Al Cu Cu Al Cu Al Cu Cu Al Al Al Cu Cu Ga Ga Ga Ga Co Co Ga Ga Ga Ga Ga Ga Co Co Ga Ga Ga Ga Ga Ga Co Co Ga Ga Ga Ga Ga Ga Co Co Ga Ga Ga Ga Ga Ga Co Co Ga Ga Ga Ga Ga Ga Co Co Ga Ga Ga Ga Ga Ga Co Co Ga Ga Ga Ga Ga Ga Co Co Ga Ga", "substrate_atoms": 90, "positions_from_the_learned_potential_A": [[-0.01, 7.65, 6.57], [2.02, 6.26, 6.58], [-4.07, 4.88, 6.72], [2.03, 8.46, 7.72], [-0.0, 10.0, 7.77], [2.03, 6.15, 9.06], [-0.0, 8.17, 9.31], [-4.07, 4.18, 9.55], [-0.0, 6.29, 10.77], [2.03, 7.9, 10.8], [-0.0, 11.54, 12.06], [-4.06, 4.13, 12.08], [0.0, 8.65, 12.11], [0.0, 6.32, 13.36], [2.03, 7.95, 13.43], [-4.06, 4.07, 14.67], [2.03, 6.08, 14.89], [-0.0, 8.09, 15.1], [-0.0, 10.17, 16.35], [-4.06, 5.84, 16.42], [2.01, 9.45, 17.58], [-0.01, 8.05, 17.69], [2.03, 6.59, 17.73], [0.08, 10.17, 19.28], [-4.06, 5.69, 18.95], [-0.55, 7.94, 20.17], [2.04, 8.77, 20.29], [1.83, 6.04, 20.87], [3.58, 7.37, 21.89], [0.01, 9.31, 22.1], [-4.07, 7.65, 6.57], [-2.04, 6.26, 6.58], [4.06, 4.88, 6.72], [-2.04, 8.46, 7.72], [2.03, 4.04, 7.77], [-2.03, 6.15, 9.06], [2.03, 2.21, 9.31], [4.06, 4.18, 9.55], [-4.06, 6.29, 10.77], [-2.03, 7.9, 10.8], [2.03, 5.57, 12.06], [4.06, 4.13, 12.08], [2.03, 2.68, 12.11], [-4.06, 6.32, 13.36], [-2.03, 7.95, 13.43], [4.06, 4.07, 14.67], [-2.03, 6.08, 14.89], [2.03, 2.12, 15.1], [2.03, 4.2, 16.35], [4.06, 5.84, 16.42], [-2.0, 9.49, 17.78], [2.04, 2.05, 17.67], [-2.05, 6.6, 17.72], [2.05, 4.27, 19.01], [4.03, 5.77, 18.95], [1.64, 1.8, 20.15], [4.18, 4.38, 20.91], [-2.2, 5.96, 20.54], [-2.33, 7.92, 21.94], [1.98, 3.67, 21.51], [4.06, 7.65, 6.57], [-0.01, 0.29, 6.58], [-0.01, 4.88, 6.72], [-0.0, 2.49, 7.72], [-2.04, 4.04, 7.77], [-0.0, 0.19, 9.06], [-2.03, 2.21, 9.31], [-0.0, 4.18, 9.55], [4.06, 6.29, 10.77], [-0.0, 1.93, 10.8], [-2.03, 5.57, 12.06], [-0.0, 4.13, 12.08], [-2.03, 2.68, 12.11], [4.06, 6.32, 13.36], [-0.0, 1.99, 13.43], [-0.0, 4.07, 14.67], [-0.0, 0.11, 14.89], [-2.03, 2.12, 15.1], [-2.03, 4.2, 16.35], [-0.0, 5.84, 16.42], [0.02, 3.47, 17.64], [-2.04, 2.02, 17.58], [0.02, 0.54, 17.8], [-2.05, 4.17, 18.88], [-0.0, 5.9, 18.92], [-1.32, 1.9, 19.88], [-0.01, 4.11, 20.37], [-4.62, 5.32, 21.42], [-0.14, 2.32, 21.95], [-2.07, 3.74, 21.43], [1.32, 5.73, 34.33], [3.5, 6.82, 34.33], [0.26, 2.2, 34.39], [-1.56, 4.38, 34.37], [-1.61, 2.39, 32.85], [0.33, 4.19, 32.85], [-0.64, 6.27, 32.62], [2.4, 9.24, 33.2], [-1.66, 4.17, 31.3], [0.37, 2.41, 31.3], [3.31, 7.24, 31.15], [1.51, 5.3, 31.16], [-4.64, 7.19, 29.57], [-2.74, 5.35, 29.58], [-0.64, 6.27, 29.58], [2.42, 9.25, 29.57], [1.48, 5.34, 28.0], [3.34, 7.2, 27.99], [0.28, 2.37, 27.89], [-1.63, 4.2, 27.85], [-1.61, 2.37, 26.27], [0.29, 4.2, 26.32], [-0.63, 6.28, 26.38], [2.38, 9.22, 26.19], [-1.54, 4.27, 24.69], [0.12, 2.27, 24.63], [3.4, 7.18, 24.49], [1.31, 5.46, 24.6], [-4.57, 7.12, 23.11], [-2.72, 5.43, 23.04], [-0.55, 6.08, 22.62], [2.34, 9.3, 23.07], [-4.77, 5.73, 34.33], [-2.6, 6.82, 34.33], [0.26, 8.16, 34.39], [-1.56, 10.34, 34.37], [-1.61, 8.36, 32.85], [0.33, 10.15, 32.85], [5.45, 6.27, 32.62], [2.4, 3.28, 33.2], [-1.66, 10.14, 31.3], [0.37, 8.37, 31.3], [-2.78, 7.24, 31.15], [-4.59, 5.3, 31.16], [1.46, 7.19, 29.57], [3.35, 5.35, 29.58], [5.46, 6.27, 29.58], [2.42, 3.28, 29.57], [-4.61, 5.34, 28.01], [-2.74, 7.19, 28.02], [0.33, 8.35, 27.89], [-1.59, 10.18, 27.88], [-1.57, 8.34, 26.35], [0.31, 10.18, 26.34], [5.46, 6.28, 26.35], [2.38, 3.22, 26.36], [-1.54, 10.26, 24.79], [0.2, 8.34, 24.66], [-2.53, 7.11, 24.6], [-4.63, 5.38, 24.64], [1.39, 7.2, 23.04], [3.26, 5.25, 23.09], [5.48, 5.98, 22.77], [2.36, 3.23, 23.7]], "relaxed_positions_A": [[-0.01, 7.65, 6.57], [2.02, 6.26, 6.58], [-4.07, 4.88, 6.72], [2.03, 8.46, 7.72], [-0.0, 10.0, 7.77], [2.03, 6.15, 9.06], [-0.0, 8.17, 9.31], [-4.07, 4.18, 9.55], [-0.0, 6.29, 10.77], [2.03, 7.9, 10.8], [0.0, 11.54, 12.06], [-4.06, 4.13, 12.08], [0.0, 8.65, 12.11], [0.0, 6.32, 13.36], [2.03, 7.95, 13.43], [-4.06, 4.07, 14.67], [2.03, 6.08, 14.89], [0.0, 8.09, 15.1], [0.0, 10.17, 16.35], [-4.06, 5.84, 16.42], [2.0, 9.49, 17.64], [-0.03, 8.07, 17.72], [2.03, 6.59, 17.72], [0.06, 10.19, 19.35], [-4.06, 5.71, 19.02], [-0.5, 7.94, 20.28], [2.06, 8.81, 20.4], [1.82, 6.05, 20.98], [3.59, 7.39, 21.95], [-0.02, 9.33, 22.24], [-4.07, 7.65, 6.57], [-2.04, 6.26, 6.58], [4.06, 4.88, 6.72], [-2.04, 8.46, 7.72], [2.03, 4.04, 7.77], [-2.03, 6.15, 9.06], [2.03, 2.21, 9.31], [4.06, 4.18, 9.55], [-4.06, 6.29, 10.77], [-2.03, 7.9, 10.8], [2.03, 5.57, 12.06], [4.06, 4.13, 12.08], [2.03, 2.68, 12.11], [-4.06, 6.32, 13.36], [-2.03, 7.95, 13.43], [4.06, 4.07, 14.67], [-2.03, 6.08, 14.89], [2.03, 2.12, 15.1], [2.03, 4.2, 16.35], [4.06, 5.84, 16.42], [-2.0, 9.53, 17.8], [2.04, 2.06, 17.68], [-2.06, 6.57, 17.73], [2.05, 4.28, 19.05], [4.01, 5.79, 19.0], [1.66, 1.82, 20.22], [4.19, 4.43, 21.01], [-2.2, 5.97, 20.59], [-2.34, 7.92, 22.0], [1.99, 3.68, 21.6], [4.06, 7.65, 6.57], [-0.01, 0.29, 6.58], [-0.01, 4.88, 6.72], [-0.0, 2.49, 7.72], [-2.04, 4.04, 7.77], [-0.0, 0.19, 9.06], [-2.03, 2.21, 9.31], [-0.0, 4.18, 9.55], [4.06, 6.29, 10.77], [-0.0, 1.93, 10.8], [-2.03, 5.57, 12.06], [0.0, 4.13, 12.08], [-2.03, 2.68, 12.11], [4.06, 6.32, 13.36], [0.0, 1.99, 13.43], [0.0, 4.07, 14.67], [0.0, 0.11, 14.89], [-2.03, 2.12, 15.1], [-2.03, 4.2, 16.35], [0.0, 5.84, 16.42], [0.02, 3.49, 17.68], [-2.03, 2.03, 17.6], [0.01, 0.51, 17.82], [-2.04, 4.17, 18.92], [0.0, 5.93, 18.94], [-1.3, 1.89, 19.96], [-0.0, 4.14, 20.43], [-4.6, 5.36, 21.54], [-0.14, 2.38, 22.06], [-2.04, 3.77, 21.52], [1.34, 5.75, 34.42], [3.52, 6.84, 34.43], [0.28, 2.22, 34.49], [-1.54, 4.4, 34.47], [-1.59, 2.41, 32.95], [0.35, 4.21, 32.95], [-0.62, 6.3, 32.71], [2.42, 9.27, 33.29], [-1.64, 4.2, 31.39], [0.39, 2.43, 31.39], [3.33, 7.26, 31.25], [1.53, 5.32, 31.25], [-4.62, 7.21, 29.67], [-2.72, 5.38, 29.67], [-0.62, 6.29, 29.67], [2.44, 9.27, 29.67], [1.48, 5.36, 28.1], [3.36, 7.22, 28.08], [0.3, 2.38, 27.97], [-1.62, 4.24, 27.92], [-1.59, 2.39, 26.37], [0.32, 4.23, 26.4], [-0.61, 6.3, 26.43], [2.4, 9.25, 26.25], [-1.52, 4.29, 24.74], [0.14, 2.34, 24.69], [3.41, 7.24, 24.57], [1.33, 5.49, 24.67], [-4.54, 7.18, 23.2], [-2.71, 5.47, 23.13], [-0.55, 6.13, 22.69], [2.35, 9.34, 23.14], [-4.75, 5.75, 34.42], [-2.58, 6.84, 34.43], [0.28, 8.19, 34.49], [-1.54, 10.37, 34.47], [-1.59, 8.38, 32.95], [0.35, 10.18, 32.95], [5.47, 6.3, 32.71], [2.42, 3.3, 33.29], [-1.64, 10.16, 31.39], [0.39, 8.4, 31.39], [-2.76, 7.26, 31.25], [-4.57, 5.32, 31.25], [1.48, 7.21, 29.67], [3.37, 5.38, 29.67], [5.47, 6.29, 29.67], [2.44, 3.31, 29.67], [-4.61, 5.36, 28.11], [-2.72, 7.21, 28.11], [0.36, 8.36, 27.97], [-1.58, 10.23, 27.96], [-1.55, 8.37, 26.44], [0.33, 10.21, 26.43], [5.48, 6.31, 26.36], [2.4, 3.25, 26.46], [-1.47, 10.25, 24.81], [0.24, 8.35, 24.75], [-2.5, 7.15, 24.67], [-4.63, 5.4, 24.71], [1.41, 7.24, 23.11], [3.28, 5.32, 23.19], [5.5, 6.05, 22.87], [2.42, 3.28, 23.81]], "largest_force_eV_per_A": 0.021}, "notes_on_the_results": {"warnings": ["The joined cell has rearranged, moving an atom of Al in CuAl by 1.8 Å, and another search could end elsewhere."]}, "run_times": ["structure search with the learned potential PET-MAD and D3 (154 atoms): 443 s on 16 vCPUs (AMD EPYC).", "r²SCAN+rVV10 relaxation of a slab in our DFT code, 7 runs (64 to 154 atoms): 62 to 437 s each on 16 vCPUs (AMD EPYC, Intel Xeon).", "r²SCAN+rVV10 single point of a slab in our DFT code, 7 runs (64 to 154 atoms): 79 to 870 s each on 16 vCPUs (AMD EPYC, Intel Xeon)."]}